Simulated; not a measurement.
{"formula": "La2YS3", "space_group": "P-3m1", "property": "orbital make-up of the electronic states", "method": {"name": "r²SCAN, with Löwdin's projections of the states", "program": "our DFT code", "known_error": "In our tests on 61 crystals, our DFT code and VASP agreed within 0.05 eV on a centre and 1 point on a share nine times in ten, but another choice of orbitals often changes a share by 10 to 60% of itself, and typically moves a centre by 0.1 eV, or by 0.3 for an early metal's d and 0.7 for a metal's p."}, "notes": ["Our DFT code projects the states on free atoms' orbitals, made orthogonal by Löwdin's method, and our own script averages over energy, so counts and shares are approximate.", "A shell's centre is the mean energy of the middle 80% of its filled states, over all its element's atoms, and its marks are the means around their 10% and 90% points. Its count includes its share of the bonds, so a formally empty shell has one too.", "Energies are from the Fermi level, and states are counted down to −12 eV, or −17 for La 5d, Y 4d and S 3p. A shell may have gaps between its marks, so its centre is a mean and needn't be a level. Weight in a distant band can pull a mark far out, and the centre too.", "Densities of states are of both spins, and are converged to about 5%, except beside narrow peaks and in dips. Those at the Fermi level are averaged over about 0.1 eV, so beside a steep edge they take in its tail.", "The rest of the states lies in shells that aren't named, such as most elements' outer s, or in no orbital, as between the atoms. Most metals' empty p shells aren't projected on, so their neighbours' counts and shares take in part of that weight.", "The d shells of La and Y are wide enough to take in part of the neighbours' states, so their weight in the filled states and at the Fermi level can be too high.", "The f shell of La is empty in the free atom, so its count is mixed in from other states, and its weight in the filled states and at the Fermi level depends much on the projection."], "structure": {"cell": {"a": 4.062, "c": 10.072}, "sites": [["La", "2d", "1/3", "2/3", 0.3288], ["Y", "1a", 0, 0, 0], ["S", "1b", 0, 0, 0.5], ["S", "2d", "1/3", "2/3", 0.8504]], "relaxed_in": "r²SCAN", "starting_structure": "a calculated one from the Open Quantum Materials Database"}, "values": {"filled_shells": {"La 5d": {"electrons_per_atom": 2.1, "centre_eV": null, "lower_mark_eV": null, "upper_mark_eV": -0.3}, "La 4f": {"electrons_per_atom": 0.2, "centre_eV": -2.37, "lower_mark_eV": -5.1, "upper_mark_eV": -0.1}, "Y 4d": {"electrons_per_atom": 2.0, "centre_eV": null, "lower_mark_eV": null, "upper_mark_eV": -0.3}, "S 3p": {"electrons_per_atom": 4.5, "centre_eV": -4.92, "lower_mark_eV": -5.9, "upper_mark_eV": -4.2}}, "states_at_the_fermi_level_per_eV_per_atom": 0.53, "mean_states_per_eV_per_atom_in_ranges_from_the_fermi_level": {"−1.5 to 0 eV": 0.31, "−0.3 to 0 eV": 0.48, "0 to 0.3 eV": 0.54, "0 to 1.5 eV": 0.79}, "shares_at_the_fermi_level_percent": {"La 5d": 52, "Y 4d": 21, "La 4f": 13, "S 3p": 6, "the rest": 7}, "states_at_the_fermi_level_per_eV_per_atom_of_its_element": {"La 5d": 0.83, "La 4f": 0.21, "Y 4d": 0.68, "S 3p": 0.067}}, "ground_state": {"method": "r²SCAN", "program": "our DFT code", "energy_above_hull_meV_per_atom": 3, "magnetic_order": "none"}, "notes_on_the_results": {"notes": ["Part of La 5d lies far down, among the s bands, which pull its lower mark down to −9.9 eV, and can pull its centre too, which comes out at −3.43 eV, so neither is given as a value.", "Part of Y 4d lies far down, among the s bands, which pull its lower mark down to −10.9 eV, and can pull its centre too, which comes out at −4.05 eV, so neither is given as a value.", "Within 1.5 eV of the Fermi level the density of states, per eV and atom and averaged over about 0.1 eV, is highest (1.94) at the upper end of that range. Within 1.5 eV of the Fermi level it is lowest (0.14) at the lower end of that range."]}, "run_times": {"this_property": ["Our DFT code, r²SCAN single point with density of states (6 atoms, 400 k-points, 2,527-point k-mesh for the density of states): 10 s on 16 vCPUs (AMD EPYC)."]}}